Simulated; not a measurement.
{"formula": "HgGa2Te4", "space_group": "I-4", "property": "refractive index and optical absorption", "method": {"name": "r²SCAN+rVV10 by independent particles, moved to HSE06's gap, without excitons, local fields, phonons or spin–orbit coupling", "program": "dft", "known_error": "In our tests on 54 crystals with direct gaps over 1.2 eV, it missed the refractive index measured below the gap by 3% on average, while Abbe numbers were about a quarter too high, and absorption near the edge was often only half the measured."}, "notes": ["If p, d or f levels of Hg and Te form a band edge, spin–orbit coupling mixes them, which can shrink the spread between polarisations.", "The onsets share the error of HSE06's gap. In our tests on 150 semiconductors to which it gave 1 to 4 eV, HSE06 missed the measured gap by 0.3 eV on average, and was up to about 1 eV too narrow in ionic ones.", "The remaining notes are on the crystal's structure and ground state.", "Without spin–orbit coupling, a narrow gap in r²SCAN+rVV10 of a compound of Sb, Te, Hg or Tl can be too wide as well as too narrow.", "With spin–orbit coupling a gap in r²SCAN+rVV10 is usually too narrow, so it needn't be nearer the real one than the gap without."], "caution": "Some of these results are doubtful; see the notes after them.", "structure": {"cell": {"a": 6.147, "c": 11.787}, "sites": [["Hg", "2a", 0, 0, 0], ["Ga", "2b", 0, 0, 0.5], ["Ga", "2c", 0, 0.5, 0.25], ["Te", "8g", 0.2223, 0.2491, 0.6392]], "relaxed_in": "r²SCAN+rVV10", "starting_structure": "a calculated one from the Materials Project"}, "values": {"refractive_index_at_long_wavelengths": 3.11, "electronic_permittivity": 9.69, "refractive_index_at_589_nm": 3.8, "refractive_index_at_589_nm_by_polarisation": {"across c": 3.76, "along c": 3.87}, "birefringence_at_long_wavelengths": 0.024, "birefringence_at_589_nm": 0.114, "abbe_number": null, "onset_of_direct_absorption_at_1_per_μm_eV": 1.59, "onset_above_band_gap_eV": 0.06, "onset_of_direct_absorption_at_10_per_μm_eV": 2.4, "direct_absorption_at_589_nm_per_μm": 4.1, "efficiency_of_an_ideal_solar_cell_0.5_μm_thick_by_direct_absorption_percent": 28.5}, "ground_state": {"method": "r²SCAN+rVV10", "program": "dft", "energy_above_hull_meV_per_atom": 0, "magnetic_order": "none"}, "notes_on_the_results": {"notes": ["Every transition is moved up by 0.38 eV, which makes the least direct gap 1.53 eV, as in HSE06. That is also its band gap.", "The transition across r²SCAN+rVV10's least direct gap, at Γ, is allowed: its Kane energy 2|p|²/m is 6.66 eV, as a mean over polarisations (10 across c and 0.00 along c). That is summed over the 2 transitions within about 0.03 eV of the lowest.", "Some polarisation reaches 1 per μm at 1.56 eV, and at 1.80 eV all of them do, a spread of 0.23 eV. By axis, it is first reached at 1.56 eV across c and 1.80 eV along c.", "Up to 9 eV, the mean ε₂, smoothed, has peaks of 13 at 2.8 eV, 13 at 4.0 eV and 11 at 5.2 eV.", "Light of 589 nm lies above the direct gap, so the index there is the real part of a complex one, which we haven't tested and which can change fast with the wavelength. The mean index rises by 0.8697 from 656 to 486 nm, for an Abbe number of 3.2, which doesn't count, since the crystal absorbs at or near those wavelengths.", "Sunlight (AM1.5G) offers 27.9 mA/cm² above the band gap of 1.53 eV, of which a film 500 nm thick on a mirror, with no reflection at its front, absorbs 25.2. With only the radiative loss of a perfect absorber with that gap, a film's efficiency would be 28.5%.", "Spin–orbit coupling, which is left out, narrows the least direct gap by 0.31 eV, and may move the onsets by as much. The absorption at 589 nm could then be much stronger. A solar cell's efficiency could be far from this one."]}, "run_times": {"this_property": ["HSE06 single point with band energies (7 atoms, 75 k-points, bands at 4 k-points): 22 s on 16 vCPUs (AMD EPYC).", "r²SCAN+rVV10 single point with independent-particle optics, 2 runs (7 atoms, 75 k-points): 40 s (1 k-point for the optics, 12 empty bands) and 2.7 min (40 empty bands) on 4 vCPUs (AMD EPYC).", "Together these used 19 vCPU-minutes."]}}